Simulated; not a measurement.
{"formula": "Zn2PdO4", "space_group": "Imma", "property": "quasiparticle band gap", "method": {"name": "G₀W₀ from HSE06, without phonons or spin–orbit coupling, but for the values that name the coupling", "program": "dft", "known_error": "In our tests on six compounds of Fe, Ni or Ru without moments, G₀W₀ from HSE06 was always wider than the measured gap, by 0.1 to 0.9 eV."}, "notes": ["For the gap with spin–orbit coupling, each band edge is moved as the coupling moves it in r²SCAN.", "The DFT code gives the quasiparticle levels, and our own scripts extrapolate them in plane waves and k-points and interpolate them onto a denser mesh of k-points.", "Coordinates of k are in the reciprocal axes of the conventional cell."], "caution": "The crystal's structure or ground state is in some doubt; see the notes after the results.", "structure": {"cell": {"a": 5.881, "b": 6.044, "c": 8.653}, "sites": [["Zn", "4c", 0.25, 0.25, 0.25], ["Zn", "4e", 0, 0.25, 0.6475], ["Pd", "4a", 0, 0, 0], ["O", "8h", 0, 0.0176, 0.2315], ["O", "8i", 0.2284, 0.25, -0.0008]], "relaxed_in": "r²SCAN", "starting_structure": "a guess, made by putting other elements into another crystal's structure, and relaxing or resizing it with learned potentials"}, "values": {"band_gap_eV": 2.24, "gap_type": "indirect", "valence_top_at": "Γ", "conduction_bottom_at": "zone-boundary point k = (0, 0, 1)", "least_direct_gap_eV": 2.7, "least_direct_gap_at": "zone-boundary point k = (0, 0, 1)", "numerical_error_eV": 0.08, "quasiparticle_weight_at_valence_top": 0.77, "quasiparticle_weight_at_conduction_bottom": 0.8, "gap_between_the_same_states_in_HSE06_eV": 1.52, "gap_between_the_same_states_with_bare_exchange_eV": 10.4, "band_gap_with_spin_orbit_eV": 2.25, "least_direct_gap_with_spin_orbit_eV": 2.71}, "ground_state": {"method": "r²SCAN", "program": "dft", "energy_above_hull_meV_per_atom": 19, "band_gap_eV": 0.24, "magnetic_order": "none"}, "notes_on_the_results": {"notes": ["On 64 k-points, with the screening and the empty bands cut off at 100 eV, G₀W₀'s gap is an unconverged 2.02 eV. Extrapolating the mesh, from 27 and 64 points, changes that by 0.00 eV. Extrapolating the basis, by runs with harder PAW files and cutoffs of up to 260 eV on a coarser mesh, and by a remainder that is fitted to higher cutoffs in small cells, changes it by +0.22 eV. The numerical error is about ±0.08 eV, mostly from the basis.", "Spin–orbit coupling changes r²SCAN's gap by under 0.02 eV.", "The remaining notes are on the crystal's structure and ground state.", "The crystal lies 19 meV per atom above another structure of this formula, one from Alexandria in space group P4_122."]}, "run_times": {"this_property": ["G₀W₀@HSE06 quasiparticle energies with their ground state, 2 runs (14 atoms, 415 bands, 100 eV screening cutoff): 14 s (4 k-points) and 46 s (3×3×3 k-mesh) on 4 vCPUs (AMD EPYC).", "G₀W₀@HSE06 quasiparticle energies with their ground state, 4 runs (14 atoms): from 15 s (4 k-points, 458 bands, 105 eV screening cutoff) to 27 s (4 k-points, 1,546 bands, 260 eV screening cutoff) on 16 vCPUs (AMD EPYC), summing to 90 s.", "r²SCAN single point with band energies (14 atoms, 144 k-points, bands at 19 k-points): 10 s on 4 vCPUs (AMD EPYC).", "r²SCAN+SOC single point with band energies (14 atoms, 5×5×5 k-mesh, with a search for the band edges over many further k-points): 12 s on 16 vCPUs (AMD EPYC).", "Together these used 32 vCPU-minutes."]}}